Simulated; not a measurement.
{"formula": "CoRu3Al4", "space_group": "I4/mmm", "property": "Mössbauer parameters", "of": {"nucleus": "99Ru"}, "method": {"name": "r²SCAN", "program": "dft", "known_error": "In our tests its isomer shifts missed 11 measured ones by 0.06 mm/s on average, of a range of 1.9."}, "notes": ["The parameters are for atoms at rest. Velocities are for the γ ray of 89.4 keV. The coupling is eQVzz, for the excited level's tabulated quadrupole moment Q of +231 mb (Stone, IAEA, INDC(NDS)-0833, 2021). A site's number counts its element's sites in the structure's order.", "The hyperfine field rests on the calculated magnetic order, leaves out its orbital and dipolar parts, which can be as large, and isn't given as a value. In our tests on two oxides, with parallel spins, it was 0.9 and 2.9 times the measured one.", "The isomer shift is against Ru metal, from the density at the nucleus by a straight line that is fitted to the measured shifts of 11 sites. Four of those are complex ions, which we calculated in salts of our own choice. We haven't compared this nucleus's calculated couplings with measured ones.", "The gradients are those of the magnetic state, whose order, uneven filling of the orbitals or slight distortion can give a site a gradient or an asymmetry that the structure's symmetry forbids.", "The remaining notes are on the crystal's structure and ground state.", "r²SCAN puts the magnetic metals Cr, Fe and Co too low in energy beside many of their compounds, so one that has been made can seem unstable, most of all where that element is among its competing phases."], "caution": "The crystal's structure or ground state is in some doubt; see the notes after the results.", "structure": {"cell": {"a": 4.169, "c": 11.846}, "sites": [["Co", "2a", 0, 0, 0], ["Ru", "2b", 0, 0, 0.5], ["Ru", "4e", 0, 0, 0.2493], ["Al", "8g", 0, 0.5, 0.1232]], "relaxed_in": "r²SCAN", "starting_structure": "a calculated one from the Alexandria database"}, "values": {"sites": {"Ru1": {"isomer_shift_mm_per_s": -0.33, "quadrupole_coupling_mm_per_s": -0.23, "Vzz_1e21_V_per_m2": -2.98, "asymmetry": 0.12, "Vzz_axis": "along c", "contact_hyperfine_field_T": null}, "Ru2": {"isomer_shift_mm_per_s": -0.37, "quadrupole_coupling_mm_per_s": null, "contact_hyperfine_field_T": null}}, "mean_isomer_shift_mm_per_s": -0.36}, "ground_state": {"method": "r²SCAN", "program": "dft", "energy_above_hull_meV_per_atom": 7, "magnetic_order": "antiferromagnetic"}, "notes_on_the_results": {"notes": ["At Ru1, a coarser mesh of k-points changes the quadrupole coupling by 0.03 mm/s.", "At Ru1 the calculation gives a contact hyperfine field of zero.", "At Ru2 the calculation gives a quadrupole coupling eQVzz of +0.01 mm/s, from Vzz = +0.141 at 49° to its shortest bond (to Al) and η = 0.70 (a coarser mesh of k-points changes it by 0.02 mm/s), with Vzz in 10²¹ V/m². The mesh changes the quadrupole coupling by more than its size, so it isn't given as a value.", "At Ru2 the calculation gives a contact hyperfine field of size 3.6 T.", "By Löwdin's projections, Ru1's d orbitals hold 7.70 electrons, and dxy + dx²−y² − (dxz + dyz)/2 − dz² is +0.02, with z along the axis of Vzz; Ru2's d orbitals hold 7.63 electrons, and dxy + dx²−y² − (dxz + dyz)/2 − dz² is −0.06, with z along the axis of Vzz. These counts move charge from anions to cations, so they compare only between sites with like neighbours, and to about 0.03 electron. A positive imbalance makes Vzz more positive, but uneven p orbitals, which aren't counted, often outweigh it.", "The remaining notes are on the crystal's structure and ground state.", "Only some starts reach its moments, and DFT often gives such a metal moments that the real one lacks, so this one's may not be real."]}, "run_times": {"this_property": ["r²SCAN single point with electric field gradients, 4 runs (16 atoms, spin-polarised): from 43 s (480 k-points) to 95 s (972 k-points) on 16 vCPUs (AMD EPYC), summing to 4.6 min.", "r²SCAN single point, 2 runs (16 atoms, 576 k-points, spin-polarised): 75 to 90 s each on 16 vCPUs (AMD EPYC).", "Together these used 2.0 vCPU-hours."]}}